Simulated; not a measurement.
{"formula": "YBiO4", "space_group": "P2/c", "property": "point defect", "of": {"defect": "Zr on Y's site"}, "method": {"name": "HSE06 supercell at one k-point, with the atoms held where r²SCAN left them after a search in PBEsol, and corrected for its size", "program": "VASP 6.6.1, with our DFT code for the band gap and the permittivities, and pydefect 0.10.1 for the correction"}, "notes": ["Charges from +1 to −1 were calculated, in a supercell of 72 atoms whose images lie 9.6 Å apart. There, at one mean-value k-point, away from Γ, VASP relaxed ten defect structures with PBEsol, and then, with r²SCAN, the best at each charge that the defect held. A relaxation stops, often at its first step in the second functional, once it is predicted to gain under 4 meV more in the first or 8 meV in the second, and that gain is counted. One that runs out of steps may have up to 50 meV left. The size correction (after Kumagai and Oba) uses a static permittivity of 18 to 32 by axis.", "Only the nearest neighbours are listed, so longer bonds may be left out.", "The remaining notes are on the crystal's structure and ground state.", "The gap in r²SCAN is typically 20 to 30% too narrow, by our tests."], "caution": "Some of these results are doubtful; see the notes after them.", "values": {"host_band_gap_eV": 2.16, "stable_charges": [1, 0], "further_charges_may_be_stable": true, "transition_levels": [{"charges": "+1/0", "above_valence_band_eV": null, "below_conduction_band_eV": null}]}, "structure": {"cell": {"a": 5.251, "b": 5.509, "c": 5.469, "beta": 94.39}, "sites": [["Y", "2e", 0, 0.2341, 0.25], ["Bi", "2f", 0.5, 0.7147, 0.25], ["O", "4g", 0.2442, 0.0593, 0.5709], ["O", "4g", 0.2529, 0.4508, 0.9779]], "relaxed_in": "r²SCAN", "starting_structure": "a calculated one, made by putting other elements into a structure from the Materials Project or the Crystallography Open Database and relaxing it with the learned potential PET-OMat"}, "ground_state": {"method": "r²SCAN", "program": "our DFT code", "energy_above_hull_meV_per_atom": 0, "magnetic_order": "none"}, "notes_on_the_results": {"notes": ["VASP then ran HSE06 on two of the defect's structures and on the perfect cell, with the atoms held. Those are the states that were stable in r²SCAN or might become so, with any other spin that lay lowest in PBEsol but that neither of the two could hold, and the hybrid hasn't tested any other charge. The valence-band top is the perfect cell's highest level, moved by r²SCAN's step from its k-point to the true top, and the gap of 2.2 eV is HSE06's by our DFT code. These values leave out spin–orbit coupling, which widens the ground state's gap by 0.03 eV.", "As the Fermi level rises through the gap, the defect's charge goes from +1 to 0. (+1/0) isn't settled: at a charge of 0, the search for a trapped electron found only one that has at most a quarter of its orbital on any one atom, and whose depth this method can't give. It isn't known whether the defect can turn negative.", "Counting from the valence-band top, the study from r²SCAN's energies, in the same gap, has (+1/0) not settled.", "At a charge of +1, it has 8 O at 2.17 to 2.35 Å, where Y had 8 O at 2.30 to 2.47 Å.", "In HSE06 some of the charge is in a band at a charge of 0, so that state is left out.", "Where Zr has a partly filled d or f shell, its levels are less sure, since its structures and spins come from semilocal functionals, and a hybrid too can misplace such a shell. At a charge of −1 the extra electrons spread widely from each of the search's usual starting structures that settled in PBEsol, whose conduction band lies too low. So four distorted starting structures were relaxed again at a k-point where that band lies 0.30 eV higher. None gave a settled structure with those electrons localised in the gap. A DX centre isn't ruled out.", "These further numbers aren't settled. A state at a charge of 0 isn't counted, since some of the charge is in a band. If it is counted, then by HSE06's own states, at +1 and 0, (+1/0) lies 0.46 eV inside the conduction band. The energy of an electron in a wide orbital depends on the cell. At its one k-point, the perfect crystal's lowest empty level lies 0.59 eV above the conduction-band bottom, and the electron gains up to 0.14 eV by exchange with itself."], "on_the_method": {"known_error": "Twenty donors' levels were 0.13 eV from measured ones on average, but the eight deeper than 0.1 eV were 0.3 off and the worst 1.2."}}, "run_times": {"this_property": ["Our DFT code, r²SCAN single point (12 atoms, 60 k-points): 5 s on 4 vCPUs (Intel Xeon 6975P-C).", "Our DFT code, HSE06 single point with band energies (12 atoms, 90 k-points, bands at 1 k-point): 70 s on 16 vCPUs (AMD EPYC).", "Our DFT code, r²SCAN single point with band energies (12 atoms, 126 k-points, bands at 4 k-points): 10 s on 4 vCPUs (AMD EPYC).", "Our DFT code, r²SCAN DFPT Γ-point phonons, permittivity and Born charges with their ground state (12 atoms, 150 k-points, further k-points of its own for the field's response): 2.1 min on 16 vCPUs (AMD EPYC).", "pydefect, finite-size charge corrections, 17 runs: 2 to 5 s each on 4 vCPUs, summing to 48 s.", "Its runs, timed or not, include those on the perfect crystal, and the semilocal search for the defect's structures."]}}